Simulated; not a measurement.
{"formula": "C12H10ClIN2", "space_group": "P-1", "property": "spin–orbit splittings at the band edges", "method": {"name": "r²SCAN with spin–orbit coupling", "program": "dft", "known_error": "In our tests on 11 semiconductors with no atom heavier than tellurium, r²SCAN's split-off energies were typically 5% under the measured ones (in Carrier and Wei, arXiv:cond-mat/0403409), while its gaps are usually too narrow, and its spin splittings have had only one test against measurement (Sakano et al., arXiv:1205.3005)."}, "notes": ["The bands, and so the gap, were made self-consistent with spin–orbit coupling, with no atom moved.", "The crystal has an inversion, which with time reversal keeps every level twofold, so no band's spins are split.", "Coordinates of k are in the reciprocal axes of the conventional cell.", "The remaining notes are on the crystal's structure and ground state.", "With spin–orbit coupling a gap in r²SCAN+rVV10 is usually too narrow, so it needn't be nearer the real one than the gap without."], "caution": "The crystal's structure or ground state is in some doubt; see the notes after the results.", "structure": {"cell": {"a": 6.307, "b": 7.085, "c": 14.034, "alpha": 76.34, "beta": 80.08, "gamma": 80.05}, "sites": [["C", "2i", 0.0155, 0.2227, 0.028], ["C", "2i", 0.105, 0.3596, 0.1536], ["C", "2i", 0.1303, 0.4437, 0.7016], ["C", "2i", 0.1475, 0.1666, 0.6261], ["C", "2i", 0.162, 0.3046, 0.0638], ["C", "2i", 0.1792, 0.3618, 0.6141], ["C", "2i", 0.1852, 0.806, 0.916], ["C", "2i", 0.1917, 0.0757, 0.5466], ["C", "2i", 0.2354, 0.7523, 0.8257], ["C", "2i", 0.2533, 0.467, 0.52], ["C", "2i", 0.2666, 0.1826, 0.4541], ["C", "2i", 0.298, 0.3779, 0.4396], ["H", "2i", 0.0583, 0.1816, 0.9568], ["H", "2i", 0.0703, 0.3461, 0.7699], ["H", "2i", 0.0847, 0.0876, 0.6987], ["H", "2i", 0.1694, 0.9239, 0.5566], ["H", "2i", 0.2089, 0.428, 0.1853], ["H", "2i", 0.2747, 0.6193, 0.5094], ["H", "2i", 0.32, 0.3263, 0.0215], ["H", "2i", 0.3036, 0.87, 0.9414], ["H", "2i", 0.3546, 0.4596, 0.3665], ["H", "2i", 0.3851, 0.7716, 0.7761], ["N", "2i", 0.0914, 0.6695, 0.7937], ["N", "2i", 0.1524, 0.6217, 0.7004], ["I", "2i", 0.4208, 0.7691, 0.1669], ["Cl", "2i", 0.3181, 0.0667, 0.3549]], "relaxed_in": "r²SCAN+rVV10", "starting_structure": "a measured one from the Crystallography Open Database"}, "values": {"r²SCAN_gap_without_the_coupling_eV": 1.83, "r²SCAN_gap_with_the_coupling_eV": 1.62, "valence_top_at": "near k = (−0.42, 0.17, 0.42)", "conduction_bottom_at": "zone-boundary point k = (0.5, 0, 0)", "valence_spin_splitting_meV": 0, "valence_spin_splitting_coefficient_α_eV_Å": 0, "conduction_spin_splitting_meV": 0, "conduction_spin_splitting_coefficient_α_eV_Å": 0}, "ground_state": {"method": "r²SCAN+rVV10", "program": "dft", "energy_above_hull_meV_per_atom": 322, "magnetic_order": "none"}, "notes_on_the_results": {"notes": ["Without the coupling, neither edge is a threefold level that lies clear of the other bands, so no split-off energy is given.", "The remaining notes are on the crystal's structure and ground state.", "Its volume ends 6% smaller than in the measured structure from which it began. The calculation leaves out thermal and zero-point expansion.", "In our tests on crystals of molecules, so narrow a gap in r²SCAN+rVV10 was typically 25 to 40% narrower than HSE06's, which may itself be too narrow."]}, "run_times": {"this_property": ["r²SCAN single point, 2 runs (52 atoms): 13 s (18 k-points) and 35 s (80 k-points) on 16 vCPUs (Intel Xeon).", "r²SCAN single point with band energies, 2 runs (52 atoms, 18 k-points): 20 s (bands at 47 k-points) and 51 s (bands at 103 k-points) on 16 vCPUs (Intel Xeon).", "r²SCAN+SOC single point with band energies (52 atoms, 18 k-points, with a search for the band edges over many further k-points): 40 s on 16 vCPUs (Intel Xeon).", "Together these used 42 vCPU-minutes."]}}